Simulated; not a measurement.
{"material": "rutile TiO₂ with 2 Sc for Ti and 1 O vacancy in 8 formula units, in the lowest arrangement found, as a (101) film clamped to the lattice of SnO₂", "wanted": "its permittivity, soft modes and gap, as a capacitor's dielectric", "series": ["rutile TiO₂ with 2 M for Ti and 1 O vacancy in 8 formula units, in the lowest arrangement found, as a (101) film clamped to the lattice of SnO₂: M changes", "rutile TiO₂ with 2 Sc for Ti and 1 O vacancy in 8 formula units, in the lowest arrangement found, as a (hkl) film clamped to the lattice of SnO₂: the film's plane changes", "rutile TiO₂ with 2 Sc for Ti and 1 O vacancy in 8 formula units, in the lowest arrangement found, as a (101) film clamped to the lattice of an electrode: the electrode changes"], "method": "Plane-wave PAW DFT in VASP 6.6.1 (a patched build, r10), at 0 K and without spin, in a neutral periodic cell, Ti₆Sc₂O₁₅. It has a cutoff of 600 eV, mostly the GW potentials, a correction for Pulay stress, and 16 k-points, moved a quarter of a step off Γ. The learned potential PET-MAD relaxed all 16 distinct arrangements of the added and missing atoms, and the film keeps the stress-free cell's. It then searched for distortions from 33 shaken starts, and PBEsol relaxed its lowest minimum. The arrangements had two searches, of which the second and longer favoured symmetric ones, and replaced the first only if PBEsol put it 3 meV per formula unit lower. As the cell repeats, its added Sc atoms form endless sheets of sites under 4.7 Å apart. Each functional relaxed the atoms and the lattice itself, and went on downhill wherever a vibration at Γ was unstable, alone or with a strain, whose stiffness was taken from the learned potential. So only distortions with this cell's period were tried. The film is a bulk cell with no surfaces, which can stretch and shear out of its plane. Its strain is counted from the stress-free cell's lattice in the same functional, with the shear that its dopants' order gives it, and is positive in tension. The electrode gives only its lattice, which is relaxed in that functional without spin. The misfit is between the two crystals' lattices, each averaged to its ideal phase's symmetry. Force constants are by central differences: along all 66 directions in PBEsol, and along the soft and polar ones (13 in r²SCAN+rVV10 and 13 in the LDA) in the others, with PBEsol's between the rest. Optical permittivities and Born charges are by perturbation theory, which VASP doesn't have for meta-GGAs. So each permittivity that is labelled r²SCAN+rVV10 has that functional's structure and forces, but PBEsol's optical part and Born charges on that structure. For fields of 1 MV/cm, the atoms are relaxed at fixed strain under the field's forces on their zero-field Born charges, with the symmetry that the field leaves. Gaps are on a finer mesh through Γ. A hybrid's is for the r²SCAN+rVV10 structure, as PBEsol's gap there plus the hybrid's change from it on a coarse mesh. The dielectric-dependent hybrid is PBE0 with its share of exact exchange set to 1 over PBEsol's mean optical permittivity there.", "definitions": "Permittivities are relative and at fixed strain, for one domain with classical ions at 0 K, and have no part from moving walls, hopping defects or carriers. a, b and c are the conventional axes of the ideal rutile structure, as this cell deforms them. Where it shears them, values along a, b and c are along the three perpendicular directions that lie nearest to them. A mean is a third of the trace. A numerical range is for every force constant being 0.1 eV/Å² stiffer or softer, and a permittivity is given as over a value where a direction that carries a dipole is too flat to resolve. The permittivity between two fields is the change in electric displacement over the change in field, each applied to the relaxed cell. An axis's soft mode is the lowest transverse vibration that gives at least a tenth of the ions' permittivity along it, or else the one that gives most. Where several give about a tenth, a slight change in the forces can change which that is. Even with no strain, a film's plane can split equal vibrations, and so their share. A negative frequency is an imaginary one. A polar distortion is one that allows a polarisation which the ions on their ideal sites wouldn't, and may be only a dopant's off-centring. Shifts are from the nearest ideal sites, less the anions' mean shift. Their polarisation has no part from the electrons, and includes that of the atoms that move around a dopant or vacancy, which isn't ferroelectricity. Space groups hold within 0.012 Å, and coordinations are Hoppe's effective ones. A cell's framework is the bonds of the cations on Ti's sites, up to 1.3 times each one's mean length. The cell counts as its phase while it keeps most of the ideal framework's bonds, gains few others, and keeps roughly its shape, so it may be tilted, distorted, or rebuilt around a dopant.", "known_errors": ["Against measurements, where the first method is judged by marks that were set beforehand. In these checks alone, a cell with any polar distortion counts as having a 1/ε of 0, since none of the measured crystals is ferroelectric.", "1/ε of rutile, anatase, SnO₂ and GeO₂ at room temperature, in r²SCAN+rVV10, PBEsol and the LDA: 7 values are off by a mean 27%, 31% and 21%, or with signs −23%, −31% and −19% (mark 20%). That misses.", "1/ε of rutile, titanates and BaZrO₃ under 50 K, in r²SCAN+rVV10, PBEsol and the LDA: 6 values are off by a mean 32%, 49% and 31%, or with signs −27%, −49% and −2.7% (mark 20%). That misses.", "1/ε between undoped oxides or their axes, in r²SCAN+rVV10, PBEsol and the LDA: 20 changes are off by 23%, 24% and 26% of their mean size (mark 50%); the sign is right in 20, 20 and 20 of 20 (mark 80%). That passes. Scored again afterwards, with each polar cell's own permittivity: 20 changes are off by 24%, 26% and 26% of their mean size; the sign is right in 20, 19 and 20 of 20.", "1/ε with doping or alloying, in rutile, perovskites and MgO, where Al in rutile has only a sign, in r²SCAN+rVV10, PBEsol and the LDA: 7 changes are off by 132%, 122% and 136% of their mean size (mark 50%); the sign is right in 8, 5 and 7 of 10 (mark 80%). That misses. Scored again afterwards, with each polar cell's own permittivity: 7 changes are off by 62%, 72% and 63% of their mean size; the sign is right in 8, 6 and 7 of 10.", "Anatase's soft mode under strain, with no measurement on strained rutile, in r²SCAN+rVV10, PBEsol and the LDA: 3 changes are off by 113%, 121% and 62% of their mean size (mark 50%); the sign is right in 3, 3 and 3 of 3 (mark 100%). That misses.", "SrTiO₃'s permittivity between ±1 MV/cm at room temperature, from a fit that is probably extrapolated, and which of two directions in rutile a field lowers more, in r²SCAN+rVV10, PBEsol and the LDA: 1 value is off by 39%, 54% and 17%, or with signs 39%, 54% and 17% (mark 30%); the sign is right in 1, 1 and 1 of 1 (mark 100%). That misses.", "Undoped oxides' soft modes at room temperature, in r²SCAN+rVV10, PBEsol and the LDA: 11 values are off by a mean 17%, 27% and 15%, or with signs −14%, −27% and −9% (mark 15%). That misses.", "Lattice constants from rutile to RuO₂, IrO₂ and SnO₂, in r²SCAN+rVV10, PBEsol and the LDA: 6 changes are off by 10%, 17% and 16% of their mean size (mark 20%); the sign is right in 6, 6 and 6 of 6 (mark 100%). That passes.", "Undoped oxides' lattice constants at room temperature, in r²SCAN+rVV10, PBEsol and the LDA: 12 values are off by a mean 0.2%, 0.3% and 1.2%, or with signs −0.2%, −0.3% and −1.2% (mark 0.5%). That passes.", "Undoped oxides' optical permittivity, which for the first method is PBEsol's on its structure, in r²SCAN+rVV10, PBEsol and the LDA: 7 values are off by a mean 15%, 16% and 15%, or with signs 15%, 16% and 15% (mark 10%). That misses.", "Undoped oxides' gaps, mostly optical ones, in HSE06, the dielectric-dependent hybrid, r²SCAN+rVV10, PBEsol and the LDA: 18 values are off by a mean 8%, 6%, 29%, 42% and 40%, or with signs −2.6%, 3.0%, −29%, −42% and −40% (mark 10%); 11 changes are off by 38%, 20%, 38%, 48% and 43% of their mean size (mark 50%); the sign is right in 10, 11, 10, 9 and 10 of 11 (mark 80%). That passes.", "Undoped rutile TiO₂ is much too soft here. Its permittivity in r²SCAN+rVV10 is about 270 along a and 440 along c, against a measured 90 and 167 at room temperature, and 115 and 251 at 4 K (Samara and Peercy). So it probably turns polar too readily with strain or dopants. In PBEsol even the stress-free crystal distorts, by its vibration at (½, ½, ¼), which the real one doesn't.", "A ferroelectric cell's permittivity is that of one frozen domain. So a dopant or strain that makes it more polar can lower it here, and yet raise it at room temperature, by bringing the Curie point nearer. No such permittivity has a check against measurements.", "A finer k-mesh moved a soft mode's force constant by up to 0.1 eV/Å² in rutile, anatase and SrTiO₃, which is about 3% of a permittivity of 100, and 30% of one of 1,000. Equivalent axes can differ by as much. Four cases were repeated whole on finer meshes, which moved their gaps by under 1%.", "In the first 63 repeats in Quantum ESPRESSO, with other potentials, PBEsol's 1/ε differed by a median 3%. Soft crystals differed more: KTaO₃'s permittivity was about 330 here and 2,500 there, and BaO's 109 and 75.", "A doped cell is one arrangement, and not an average over them. So the arrangement, and the cell's shape, can decide the sign of a change, and of a trend with the share.", "The learned potential slightly favours polar forms. Of the first 135 cells that were searched again from another seed, two ended lower, by 1 and 4 meV per formula unit. "], "doubts": ["Some of these results are doubtful; see the notes after them."], "static_permittivity_normal_to_the_film": {"r²SCAN+rVV10": 39.3, "PBEsol": 44.0, "LDA": 38.1}, "static_permittivity_along_a_b_c": {"r²SCAN+rVV10": [55.7, 55.9, 41.7], "PBEsol": [75.2, 75.5, 45.1], "LDA": [55.6, 55.9, 42.0]}, "mean_static_permittivity": {"r²SCAN+rVV10": 51.1, "PBEsol": 65.3, "LDA": 51.2}, "principal_static_permittivities": {"r²SCAN+rVV10": [17.3, 39.8, 96.2], "PBEsol": [18.1, 42.3, 135], "LDA": [17.9, 39.4, 96.2]}, "optical_permittivity_along_a_b_c": {"PBEsol on the r²SCAN+rVV10 structure": [5.62, 5.65, 6.4], "PBEsol": [5.56, 5.58, 6.38], "LDA": [5.67, 5.71, 6.49]}, "normal to the film": {"static_permittivity's_numerical_range": {"r²SCAN+rVV10": [38.7, 39.9], "PBEsol": [42.8, 45.3], "LDA": [37.6, 38.7]}, "permittivity_between_fields_of_±1_MV_per_cm": {"r²SCAN+rVV10": 39.2, "PBEsol": 43.5, "LDA": 37.9}, "polarisation_gained_in_each_field_uC_per_cm2": {"r²SCAN+rVV10": [3.38, 3.39], "PBEsol": [3.75, 3.77], "LDA": [3.26, 3.27]}, "energy_stored_in_each_field_J_per_cm3": {"r²SCAN+rVV10": [1.68, 1.69], "PBEsol": [1.86, 1.87], "LDA": [1.62, 1.62]}}, "soft_mode_along_a_b_c_per_cm": {"r²SCAN+rVV10": [89, 89, 256], "PBEsol": [70, 70, 242], "LDA": [88, 88, 258]}, "its_share_of_the_ions'_permittivity": {"r²SCAN+rVV10": [0.11, 0.11, 0.38], "PBEsol": [0.24, 0.24, 0.35], "LDA": [0.11, 0.11, 0.26]}, "the_cell's_lowest_and_highest_optical_vibration_per_cm": {"PBEsol": [70, 808]}, "gap_eV": {"r²SCAN+rVV10": 2.71, "PBEsol": 2.36, "LDA": 2.29, "HSE06": 3.94, "dielectric-dependent hybrid": 3.92}, "dielectric-dependent_hybrid's_share_of_exact_exchange": 0.17, "space_group": {"r²SCAN+rVV10": "P1, whose arrangement is itself polar", "PBEsol": "P1, whose arrangement is itself polar", "LDA": "P1, whose arrangement is itself polar"}, "a_b_c_A": {"r²SCAN+rVV10": [4.729, 4.75, 3.037], "PBEsol": [4.756, 4.772, 3.021], "LDA": [4.7, 4.727, 3.001]}, "angles_deg": {"r²SCAN+rVV10": [89.7, 92.5, 86.2], "PBEsol": [89.6, 92.7, 86.0], "LDA": [89.6, 93.0, 86.4]}, "volume_per_formula_unit_A3": {"r²SCAN+rVV10": 34.01, "PBEsol": 34.16, "LDA": 33.22}, "mean_polar_shift_of_Ti_along_a_b_c_A": {"r²SCAN+rVV10": [0.063, 0.063, -0.002], "PBEsol": [0.067, 0.065, -0.002], "LDA": [0.059, 0.059, -0.001]}, "polarisation_of_the_ions'_shifts_by_formal_charges_uC_per_cm2": {"r²SCAN+rVV10": 8.2, "PBEsol": 8.1, "LDA": 7.4}, "as_a_film": {"normal_along_a_b_c": [0.55, -0.02, 0.84], "electrode's_a_c_A": {"r²SCAN+rVV10": [4.747, 3.201], "PBEsol": [4.769, 3.211], "LDA": [4.724, 3.192]}, "strain_of_a_c_that_sets_the_plane_percent": {"r²SCAN+rVV10": [2.37, 4.79], "PBEsol": [2.64, 5.53], "LDA": [2.8, 5.59]}, "mean_stress_in_the_plane_GPa": {"r²SCAN+rVV10": 7.3, "PBEsol": 7.4, "LDA": 8.5}, "energy_over_the_stress-free_cell_meV_per_formula_unit": {"r²SCAN+rVV10": 44.3, "PBEsol": 50.7, "LDA": 59.7}}, "what_explains_them_in_r²SCAN+rVV10": {"by_element": {"Ti": {"mean_bond_A": 1.923, "shortest_bond_A": 1.749, "coordination": 5.1, "largest_shift_A": 0.43, "mean_PBEsol_born_charge_along_a_b_c_e": [5.21, 5.24, 6.13]}, "Sc": {"mean_bond_A": 2.12, "shortest_bond_A": 2.063, "coordination": 5.9, "largest_shift_A": 0.13, "mean_PBEsol_born_charge_along_a_b_c_e": [4.05, 4.08, 5.01]}, "O": {"largest_shift_A": 0.17, "mean_PBEsol_born_charge_along_a_b_c_e": [-2.62, -2.64, -3.12]}}, "framework's_bonds": {"ideal": 45, "lost": 0, "new": 0}, "cations_on_the_sites_beside_each_anion_vacancy": ["Ti Ti Ti"], "valence_edge": {"over_the_mean_potential_at_the_oxygen_cores_eV": 122.51, "elements'_shares": {"O": 0.98}}, "conduction_edge": {"over_the_mean_potential_at_the_oxygen_cores_eV": 125.22, "elements'_shares": {"Ti": 0.89, "O": 0.09}}}, "changes": {"from": "rutile TiO₂ with 2 Sc for Ti and 1 O vacancy in 8 formula units, in the lowest arrangement found, stress-free", "1000 over the mean static permittivity": {"r²SCAN+rVV10": -6.7, "PBEsol": -9.7, "LDA": -7.1, "methods_agree_on_the_sign": "yes"}, "the gap, in eV": {"r²SCAN+rVV10": 0.02, "PBEsol": 0.04, "LDA": 0.03, "HSE06": 0.01, "dielectric-dependent hybrid": 0.04, "methods_agree_on_the_sign": "too close to tell"}}, "r²SCAN+rVV10_structure": {"cell_A": [[4.869, 4.912, -0.166], [4.577, -4.583, -0.166], [-4.674, -0.201, -5.908]], "fractional_positions": {"Ti": "0.3650 0.8954 0.7896; 0.0742 0.6044 0.2096; 0.8814 0.3657 0.7361; 0.2901 0.2502 0.4996; 0.6448 0.1344 0.2643; 0.8111 0.7499 0.5005", "Sc": "0.9799 0.9972 0.0006; 0.4818 0.5046 0.0022", "O": "0.3674 0.1636 0.7352; 0.3730 0.5727 0.7277; 0.0760 0.7496 0.5017; 0.1351 0.3369 0.2642; 0.1439 0.9268 0.2712; 0.1681 0.4958 0.9894; 0.8650 0.0602 0.7281; 0.8592 0.6678 0.7300; 0.5584 0.2499 0.5021; 0.9325 0.2487 0.4951; 0.6357 0.4411 0.2734; 0.3071 0.0019 0.0098; 0.6738 0.0024 0.0027; 0.6309 0.8327 0.2723; 0.8005 0.4981 0.9945"}}, "notes_on_the_results": {"doubts": ["Since the film keeps the shear of its dopants' order, lengths in its plane differ by up to 2.6% in r²SCAN+rVV10 from those of an unsheared film on that electrode, whose permittivity could differ by tens of percent."]}, "run_times": ["a search with the learned potential PET-MAD, 3 runs (12 to 23 atoms): 35 to 118 s each on 16 vCPUs (AMD EPYC, Intel Xeon).", "a search with the learned potential PET-MAD (23 atoms): 119 s on 32 vCPUs (AMD EPYC).", "PBEsol relaxation in VASP, 5 runs (12 to 23 atoms): 179 to 375 s each on 16 vCPUs (AMD EPYC, Intel Xeon).", "PBEsol forces on displaced atoms in VASP, 14 runs (23 atoms): 800 to 2,324 s each on 16 vCPUs (AMD EPYC, Intel Xeon).", "r²SCAN+rVV10 relaxation in VASP, 3 runs (12 to 23 atoms): 706 to 1,281 s each on 16 vCPUs (AMD EPYC, Intel Xeon).", "PBEsol permittivity and Born charges by perturbation theory in VASP, 3 runs (23 atoms): 1,185 to 1,629 s each on 16 vCPUs (AMD EPYC).", "r²SCAN+rVV10 forces on displaced atoms in VASP, 12 runs (23 atoms): 752 to 1,685 s each on 16 vCPUs (AMD EPYC, Intel Xeon).", "r²SCAN+rVV10 relaxation under constant forces in VASP, 2 runs (23 atoms): 1,534 to 1,699 s each on 16 vCPUs (AMD EPYC, Intel Xeon).", "r²SCAN+rVV10 levels on a fine mesh in VASP (23 atoms): 368 s on 16 vCPUs (Intel Xeon).", "PBEsol relaxation under constant forces in VASP, 2 runs (23 atoms): 340 to 366 s each on 16 vCPUs (AMD EPYC).", "PBEsol levels on a fine mesh in VASP, 3 runs (23 atoms): 190 to 424 s each on 16 vCPUs (AMD EPYC, Intel Xeon).", "LDA relaxation in VASP, 3 runs (12 to 23 atoms): 331 to 656 s each on 16 vCPUs (AMD EPYC).", "LDA forces on displaced atoms in VASP, 7 runs (23 atoms): 266 to 974 s each on 16 vCPUs (AMD EPYC, Intel Xeon).", "LDA permittivity and Born charges by perturbation theory in VASP (23 atoms): 1,246 s on 16 vCPUs (AMD EPYC).", "LDA relaxation under constant forces in VASP, 2 runs (23 atoms): 218 to 320 s each on 16 vCPUs (AMD EPYC, Intel Xeon).", "LDA levels on a fine mesh in VASP (23 atoms): 338 s on 16 vCPUs (AMD EPYC).", "HSE06 single point in VASP, 2 runs (23 atoms): 594 to 680 s each on 32 vCPUs (AMD EPYC).", "dielectric-dependent hybrid single point in VASP (23 atoms): 478 s on 32 vCPUs (AMD EPYC)."]}